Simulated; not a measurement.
{"formula": "Rb2CuAuH6", "space_group": "I4/mmm", "property": "Mössbauer parameters", "of": {"nucleus": "197Au"}, "method": {"name": "r²SCAN", "program": "dft", "known_error": "Those of linear gold(I) were 11 to 38% too small, and those of square-planar gold(III) up to 1.9 mm/s off, most of all where the measured one is near zero."}, "notes": ["Spin–orbit coupling is left out, which can move the gradients at and beside Au. In our tests it moved some heavy elements' by next to nothing, and Bi's in Bi₂Se₃ by over half.", "The line was fitted to shifts from −1.47 to +2.45 mm/s, so one outside that range may be further off.", "The remaining notes are on the crystal's structure and ground state.", "The gap in r²SCAN is typically 20 to 30% too narrow, by our tests."], "values": {"sites": {"Au": {"isomer_shift_mm_per_s": null, "quadrupole_splitting_mm_per_s": 9.14, "Vzz_1e21_V_per_m2": 86.1, "asymmetry": 0, "Vzz_axis": "along c"}}}, "structure": {"cell": {"a": 5.747, "c": 9.126}, "sites": [["Rb", "4d", 0, 0.5, 0.25], ["Cu", "2a", 0, 0, 0], ["Au", "2b", 0, 0, 0.5], ["H", "4e", 0, 0, 0.1691], ["H", "8h", 0.2959, 0.2959, 0]], "relaxed_in": "r²SCAN", "starting_structure": "a calculated one, made by putting other elements into a structure from the Materials Project or the Crystallography Open Database and relaxing it with the learned potential PET-OMat"}, "ground_state": {"method": "r²SCAN", "program": "dft", "energy_above_hull_meV_per_atom": 46, "magnetic_order": "none"}, "notes_on_the_results": {"notes": ["The parameters are for atoms at rest. Velocities are for the γ ray of 77.3 keV. The splitting has the sign of eQVzz, for the ground level's tabulated quadrupole moment Q of +547 mb (Stone, IAEA, INDC(NDS)-0833, 2021).", "At Au the isomer shift comes out as +5.08 mm/s.", "By Löwdin's projections in the DFT code, Au's d orbitals hold 9.47 electrons, and dxy + dx²−y² − (dxz + dyz)/2 − dz² is −0.37, with z along the axis of Vzz. These counts move charge from anions to cations, so they compare only between sites with like neighbours, and to about 0.03 electron. A positive imbalance makes Vzz more positive, but uneven p orbitals, which aren't counted, often outweigh it.", "The isomer shift is against a source in Pt, from the density at the nucleus by a straight line that is fitted to the measured shifts of 12 sites. It misses those by nearly a fifth of their range, so the shift isn't given as a value."]}, "run_times": {"this_property": ["r²SCAN single point with electric field gradients (10 atoms, 245 k-points): 12 s on 4 vCPUs (Intel Xeon).", "r²SCAN single point (10 atoms, 245 k-points): 14 s on 4 vCPUs (Intel Xeon).", "Together these used 1.7 vCPU-minutes."]}}